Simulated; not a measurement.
{"formula": "RhVO4", "space_group": "Cmcm", "property": "dielectric response", "method": {"name": "r²SCAN perturbation theory, at 0 K", "program": "dft", "known_error": "In our tests against measurements, in r²SCAN, electronic permittivities over 5, in transition metals' compounds, were typically 16% too high (12 crystals), and static ones under 20 in those compounds were 13% off (10, mostly measured at room temperature)."}, "notes": ["In our tests on crystals that have gaps under 1.5 eV and no Pb or Bi, the electronic permittivity was up to 40% off.", "The indices and the reflectance, at normal incidence, hold well below the gap and above the vibrations, and the polarisability is by Clausius and Mossotti's relation. A single permittivity is a mean over directions, and the single index and the reflectance follow from the mean electronic permittivity. The principal indices are listed lowest first, and the birefringence is their spread.", "Tensors have x along a and y in the plane of a and b, and a Born tensor is that of the atom at its site's listed position, with a row for each direction of the field. An element's sites are numbered in the structure's order.", "The listed frequencies are harmonic, at Γ and transverse, with each degenerate set given once. Stability away from Γ wasn't calculated."], "caution": "Some of these results are doubtful; see the notes after them.", "values": {"static_permittivity": 9.68, "electronic_permittivity": 7.03, "ionic_permittivity": 2.65, "refractive_index": 2.65, "principal_refractive_indices": [2.575, 2.646, 2.731], "birefringence": 0.156, "reflectance_below_the_gap": 0.204, "electronic_polarisability_Å3_per_formula_unit": 11.5, "static_permittivity_tensor": [[10.7, 0, 0], [0, 9.72, 0], [0, 0, 8.63]], "electronic_permittivity_tensor": [[7.0, 0, 0], [0, 7.46, 0], [0, 0, 6.63]], "born_charges_e": [{"site": "Rh", "mean": 2.28, "tensor": [[1.85, 0, 0], [0, 1.72, -1.31], [0, -0.01, 3.27]]}, {"site": "V", "mean": 4.48, "tensor": [[5.43, 0, 0], [0, 4.54, 0], [0, 0, 3.47]]}, {"site": "O1", "mean": -1.36, "tensor": [[-0.36, 0, 0], [0, -1.81, -1.45], [0, -1.42, -1.92]]}, {"site": "O2", "mean": -2.02, "tensor": [[-3.28, 1.71, 0], [1.76, -1.32, 0], [0, 0, -1.45]]}], "infrared_active_frequencies_cm-1": [177, 224, 255, 302, 330, 359, 384, 400, 420, 425, 517, 657, 701, 835, 906], "permittivity_that_each_adds": [0.02, 0.07, 0.0, 0.05, 0.02, 0.0, 0.0, 0.01, 0.05, 0.04, 0.18, 1.23, 0.44, 0.34, 0.2], "other_optical_frequencies_cm-1": [153, 175, 203, 249, 272, 276, 301, 356, 386, 409, 411, 472, 508, 541, 729, 758, 942, 943], "highest_polar_longitudinal_frequency_cm-1": 951}, "structure": {"cell": {"a": 5.555, "b": 8.363, "c": 6.203}, "sites": [["Rh", "4a", 0, 0, 0], ["V", "4c", 0, 0.3536, 0.25], ["O", "8f", 0, 0.2356, 0.0357], ["O", "8g", 0.2344, 0.9778, 0.25]], "relaxed_in": "r²SCAN", "starting_structure": "a calculated one from the Open Quantum Materials Database"}, "ground_state": {"method": "r²SCAN", "program": "dft", "energy_above_hull_meV_per_atom": 0, "magnetic_order": "none"}, "notes_on_the_results": {"notes": ["The k-mesh may be coarse for the vibrations. It wasn't refined further, since a small error in their forces would change the static permittivity by under 4%.", "The least direct gap is only 0.98 eV in r²SCAN, whose gaps are usually too narrow, so the electronic permittivity and the figures that grow with it may be too large. In our tests r²SCAN's ε∞ was 7% above measurement in GaAs, but 29% in Cu₂O, whose band edge has d states.", "Of the 2.65 that the ions add to the mean permittivity, 1.23 comes from the vibration at 657 cm⁻¹ (kinetic energy 74% O and 24% V), 0.44 from that at 701 cm⁻¹ (87% O and 13% V) and 0.34 from that at 835 cm⁻¹ (68% O and 32% V). The lowest vibration that adds 0.1 or more is at 517 cm⁻¹ (82% O and 17% Rh), and adds 0.18. The polar vibrations' mean frequency, weighted by what each adds and taken over inverse squares, is 631 cm⁻¹. That leaves out those under 302 cm⁻¹, which together add only 0.10.", "The lowest optical vibration's kinetic energy is 52% O and 48% V, and the highest one's 84% O and 16% V.", "The structure's symmetry forbids piezoelectricity.", "The remaining notes are on the crystal's structure and ground state.", "In our tests on compounds of Rh, Ir, Pd, Pt or Au with oxygen or a halogen, so narrow a gap in r²SCAN was typically 45 to 65% narrower than HSE06's, which may itself be too wide."]}, "run_times": {"this_property": ["r²SCAN DFPT Γ-point phonons, permittivity and Born charges with their ground state (12 atoms, 144 k-points, further k-points of its own for the field's response): 46 s on 16 vCPUs (Intel Xeon)."]}}